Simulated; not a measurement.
{"formula": "YSc3", "space_group": "Cmcm", "property": "electric field gradients and quadrupole couplings", "method": {"name": "r²SCAN", "program": "dft", "known_error": "In our tests on 74 crystals, none a known magnet or with a U, 83 quadrupole couplings lay typically 10% from the measured ones, but small ones can be far off, and in four salts with nearly degenerate d orbitals Fe's Mössbauer splittings were mostly 1.6 to 3 times too large."}, "notes": ["The gradients are for atoms at rest. Vzz is the tensor's principal value of largest size. A coupling is the size of eQVzz/h, for the isotope's tabulated quadrupole moment Q (Stone, IAEA, INDC(NDS)-0833, 2021). A site's number counts its element's sites in the structure's order.", "The gradients are those of the magnetic state, whose order, uneven filling of the orbitals or slight distortion can give a site a gradient or an asymmetry that the structure's symmetry forbids. Where it makes a site's atoms differ, the largest is given. An NQR line leaves out the hyperfine field of that order, which would split it.", "The remaining notes are on the crystal's structure and ground state.", "r²SCAN can give a metal moments that are too large, or that the real one lacks, and can choose the wrong order."], "caution": "Some of these results are doubtful; see the notes after them.", "values": {"sites": {"Y": {"Vzz_1e21_V_per_m2": 1.95, "asymmetry": 0.32}, "Sc1": {"Vzz_1e21_V_per_m2": 0.24, "asymmetry": 0.08, "Vzz_axis": "along a (towards a neighbouring Y)", "isotope": "45Sc", "quadrupole_coupling_size_MHz": 1.29, "highest_NQR_line_MHz": 0.277}, "Sc2": {"Vzz_1e21_V_per_m2": -0.2, "asymmetry": 0.15, "Vzz_axis": "at 88° to its shortest bond (to Y)", "isotope": "45Sc", "quadrupole_coupling_size_MHz": 1.04, "highest_NQR_line_MHz": 0.222}}}, "structure": {"cell": {"a": 6.767, "b": 11.713, "c": 5.457}, "sites": [["Y", "4c", 0, 0.0863, 0.25], ["Sc", "4c", 0, 0.5844, 0.25], ["Sc", "8g", 0.2468, 0.3319, 0.25]], "relaxed_in": "r²SCAN", "starting_structure": "a calculated one from the Alexandria database"}, "ground_state": {"method": "r²SCAN", "program": "dft", "energy_above_hull_meV_per_atom": 35, "magnetic_order": "ferromagnetic"}, "notes_on_the_results": {"notes": ["At Y, a coarser mesh of k-points may change the gradient by up to a quarter, or by 0.04 × 10²¹ V/m² where it is small.", "The remaining notes are on the crystal's structure and ground state.", "Another structure of this formula, one built by analogy with a form of Lu₃Y, in space group P6_3/mmc, lies 11 meV per atom below the crystal."]}, "run_times": {"this_property": ["r²SCAN single point with electric field gradients, 2 runs (8 atoms, spin-polarised): 40 s (864 k-points) and 95 s (1,872 k-points) on 16 vCPUs (Intel Xeon)."]}}